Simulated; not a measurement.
{"formula": "C30H44P2PtS2", "space_group": "P-1", "property": "effective masses", "method": {"name": "r²SCAN+rVV10 without spin–orbit coupling or phonons, as the bare bands' conductivity masses, averaged over each edge's carriers at 300 K", "program": "The DFT code and BoltzTraP2 26.3.1"}, "notes": ["A carrier's mass is the harmonic mean over directions.", "The distance to the next band is the least at one k-point, among the states within 0.1 eV of the edge.", "Spin–orbit coupling on its heavy atoms can change the masses markedly.", "Values are capped at 50 mₑ. A heavier mass is only rough, and the interpolation's noise can make it far too light.", "Coordinates of k are in the reciprocal axes of the conventional cell.", "The remaining notes are on the crystal's structure and ground state.", "In a crystal of molecules, the gap in r²SCAN+rVV10 was typically 35 to 45% narrower than by G₀W₀ in our tests."], "structure": {"cell": {"a": 8.609, "b": 9.237, "c": 11.064, "alpha": 97, "beta": 103.17, "gamma": 116.78}, "sites": [["Pt", "1a", 0, 0, 0], ["C", "2i", 0.1283, 0.2949, 0.2881], ["C", "2i", 0.1505, 0.1863, 0.3761], ["C", "2i", 0.1707, 0.4285, 0.0752], ["C", "2i", 0.1902, 0.0449, 0.9142], ["C", "2i", 0.2029, 0.7011, 0.5391], ["C", "2i", 0.2437, 0.4597, 0.9625], ["C", "2i", 0.2627, 0.8521, 0.2108], ["C", "2i", 0.2936, 0.8159, 0.3306], ["C", "2i", 0.3061, 0.0696, 0.8601], ["C", "2i", 0.3937, 0.8917, 0.149], ["C", "2i", 0.4051, 0.1291, 0.6721], ["C", "2i", 0.4251, 0.3142, 0.1949], ["C", "2i", 0.4379, 0.1016, 0.7953], ["C", "2i", 0.4389, 0.5103, 0.7188], ["C", "2i", 0.4632, 0.8298, 0.3895], ["P", "2i", 0.185, 0.2616, 0.1417], ["H", "2i", 0.0145, 0.7334, 0.7449], ["H", "2i", 0.0243, 0.39, 0.0467], ["H", "2i", 0.0679, 0.0535, 0.3254], ["H", "2i", 0.0919, 0.6503, 0.5803], ["H", "2i", 0.1065, 0.2051, 0.459], ["H", "2i", 0.1346, 0.8486, 0.1647], ["H", "2i", 0.1897, 0.3436, 0.8891], ["H", "2i", 0.2076, 0.5443, 0.9178], ["H", "2i", 0.2135, 0.429, 0.3369], ["H", "2i", 0.24, 0.6053, 0.5152], ["H", "2i", 0.2413, 0.5433, 0.1533], ["H", "2i", 0.2743, 0.119, 0.6249], ["H", "2i", 0.2935, 0.2168, 0.4123], ["H", "2i", 0.2991, 0.4901, 0.6951], ["H", "2i", 0.3198, 0.8124, 0.6092], ["H", "2i", 0.3658, 0.9186, 0.0561], ["H", "2i", 0.3931, 0.5194, 0.9951], ["H", "2i", 0.4273, 0.2166, 0.2413], ["H", "2i", 0.4416, 0.4142, 0.7661], ["H", "2i", 0.4576, 0.2915, 0.1071], ["H", "2i", 0.467, 0.4886, 0.6288], ["H", "2i", 0.4942, 0.8099, 0.4843], ["S", "2i", 0.1137, 0.7516, 0.3969]], "relaxed_in": "r²SCAN+rVV10", "starting_structure": "a measured one from the Crystallography Open Database"}, "values": {"electron_mass_mₑ": 4.6, "electron_masses_by_direction_mₑ": {"along a": 1.6, "at 6° from the normal to the ac plane": "over 50", "at 9° from the normal to the ab plane": "over 50"}, "electron_density_of_states_mass_mₑ": 7.5, "effective_density_of_conduction_states_at_300_K_per_cm3": 5.1e+20, "conduction_bottom_at": "zone-boundary point k = (0.5, 0, 0)", "distance_to_the_next_conduction_band_eV": 0.21, "hole_mass_mₑ": 9.5, "hole_masses_by_direction_mₑ": {"at 7° from [10−1]": 3.5, "at 14° from the normal to the ac plane": 36, "at 14° from [1−11]": "over 50"}, "hole_density_of_states_mass_mₑ": 11, "effective_density_of_valence_states_at_300_K_per_cm3": 9.7e+20, "valence_top_at": "zone-boundary point k = (0.5, −0.5, 0)", "distance_to_the_next_valence_band_eV": 0.15}, "ground_state": {"method": "r²SCAN+rVV10", "program": "dft", "energy_above_hull_meV_per_atom": 147, "magnetic_order": "none"}, "notes_on_the_results": {"notes": ["Electrons, whose edge lies at the zone-boundary point k = (0.5, 0, 0): 1.61 mₑ along a, 64 at 6° from the normal to the ac plane and 99 at 9° from the normal to the ab plane, with a harmonic mean of 4.65. Their density-of-states mass, with all bands and valleys, is 7.47 mₑ. At the edge's own wavevector, the next band lies 0.41 eV higher. Among the states within 0.1 eV of the edge, that vertical distance falls to about 0.21 eV.", "The valence band comes within 0.02 eV of its top at the zone-boundary point k = (0.5, 0, 0) too.", "Holes, whose edge lies at the zone-boundary point k = (0.5, −0.5, 0): 3.50 mₑ at 7° from [10−1], 35.9 at 14° from the normal to the ac plane and 300 at 14° from [1−11], with a harmonic mean of 9.46. Their band comes within 0.02 eV of that edge at the zone-boundary point k = (0.5, 0, 0), where the gap counts as direct. Their density-of-states mass, with all bands and valleys, is 11.5 mₑ. At the edge's own wavevector, the next band lies 0.32 eV lower. Among the states within 0.1 eV of the edge, that vertical distance falls to about 0.15 eV.", "The remaining notes are on the crystal's structure and ground state.", "Its volume ends 5% smaller than in the measured structure from which it began. The calculation leaves out thermal and zero-point expansion.", "The crystal's relaxation began in space group P1 with 79 atoms in the primitive cell, and ended within 0.03 Å of the higher symmetry of space group P-1."], "on_the_method": {"known_error": "We have no test on crystals of molecules or on bands as narrow as its electrons' and holes', whose masses depend strongly on the functional, and whose real carriers often hop as small polarons."}}, "run_times": {"this_property": ["r²SCAN+rVV10 single point with band energies, 6 runs (79 atoms, 12 k-points): from 15 s (bands at 1 k-point) to 4.5 min (bands at 320 k-points) on 16 vCPUs (Intel Xeon), summing to 11 min.", "BoltzTraP2, band interpolation and Boltzmann transport (79 atoms, 6 bands, 387 irreducible k-points): 4 s on 4 vCPUs (AMD EPYC).", "Together these used 3.0 vCPU-hours."]}}